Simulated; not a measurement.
{"formula": "MnIn2VCl6", "space_group": "P-1", "property": "effective masses", "method": {"name": "r²SCAN+U without spin–orbit coupling or phonons, as the bare bands' conductivity masses, averaged over each edge's carriers at 300 K", "program": "The DFT code and BoltzTraP2 26.3.1"}, "notes": ["A carrier's mass is the harmonic mean over directions.", "The distance to the next band is the least at one k-point, among the states within 0.1 eV of the edge.", "A density-of-states mass is that of one band with both spins which would hold as many carriers.", "Spin–orbit coupling on its heavy atoms can change the masses markedly.", "The moments are held in their order, which a real crystal may have lost at 300 K. Another order, even of nearly the same energy, can halve or double a heavy mass.", "These masses can depend strongly on the U, and with the same U two codes differed by a quarter in one of our tests. Real carriers in such a crystal may hop as small polarons, which are left out.", "Coordinates of k are in the reciprocal axes of the conventional cell.", "The remaining notes are on the crystal's structure and ground state.", "In our tests on five chlorides and bromides, the gap in r²SCAN with a U was up to 1.5 eV too narrow.", "r²SCAN+U can choose the wrong magnetic order, or give one to a crystal that really has none."], "caution": "Some of these results are doubtful; see the notes after them.", "values": {"electron_mass_mₑ": 0.88, "electron_masses_by_direction_mₑ": {"at 2° from the normal to the ab plane": 0.79, "across that direction": 0.94}, "electron_density_of_states_mass_mₑ": 0.68, "effective_density_of_conduction_states_at_300_K_per_cm3": 1.4e+19, "conduction_bottom_at": "zone-boundary point k = (0, 0, 0.5)", "distance_to_the_next_conduction_band_of_its_spin_eV": 0.14, "distance_to_the_conduction_bottom_of_the_other_spin_eV": 0.18, "hole_mass_mₑ": 4.3, "hole_masses_by_direction_mₑ": {"at 8° from b": 3.8, "at 8° from a": 3.8, "normal to the ab plane": 6.2}, "hole_density_of_states_mass_mₑ": 4.7, "effective_density_of_valence_states_at_300_K_per_cm3": 2.5e+20, "valence_top_at": "zone-boundary point k = (0.5, −0.5, 0)", "distance_to_the_next_valence_band_of_its_spin_eV": 0.0, "distance_to_the_valence_top_of_the_other_spin_eV": 0.92}, "structure": {"cell": {"a": 6.988, "b": 6.99, "c": 7.081, "alpha": 60.52, "beta": 60.49, "gamma": 89.95}, "sites": [["Mn", "1a", 0, 0, 0], ["In", "2i", 0.2458, 0.7449, 0.5003], ["V", "1e", 0.5, 0.5, 0], ["Cl", "2i", 0.2058, 0.2958, 0.0003], ["Cl", "2i", 0.2442, 0.261, 0.4957], ["Cl", "2i", 0.302, 0.8002, 0.9877]], "relaxed_in": "r²SCAN+U (U = 1.7 eV on Mn and 1 eV on V)", "starting_structure": "a calculated one from the Open Quantum Materials Database"}, "ground_state": {"method": "r²SCAN+U", "program": "dft", "energy_above_hull_meV_per_atom": 31, "magnetic_order": "ferromagnetic"}, "notes_on_the_results": {"notes": ["HSE06 puts the conduction bottom at zone-boundary point k = (0.5, −0.5, 0), so the electrons' masses may differ from these.", "The remaining notes are on the crystal's structure and ground state.", "The crystal's relaxation began in space group R-3 with 10 atoms in the primitive cell, and didn't keep that symmetry."], "on_the_method": {"known_error": "We have no test on magnets or on bands as narrow as its holes', whose masses depend strongly on the functional and the U, and whose real carriers often hop as small polarons."}}, "run_times": {"this_property": ["r²SCAN+U single point with band energies, 5 runs (10 atoms, 210 k-points, spin-polarised): from 16 s (bands at 112 k-points) to 83 s (bands at 320 k-points) on 16 vCPUs, summing to 3.8 min.", "BoltzTraP2, band interpolation and Boltzmann transport (10 atoms, 6 bands, 638 irreducible k-points): 8 s on 4 vCPUs (Intel Xeon).", "Together these used 61 vCPU-minutes."]}}